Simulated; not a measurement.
{"formula": "BiSbO4", "space_group": "C2/c", "property": "the electronic and static permittivities, Born charges and optical vibrations at Γ", "method": {"name": "the dielectric response, starting from the crystal as relaxed in PBE+D3", "program": "our DFT code", "run_in": "PBE+D3", "as_run": ["Our DFT code calculated the response to a field and the vibrations at Γ by perturbation theory in PBE+D3, for the relaxed crystal."], "by_quantity": ["birefringence: PBE+D3, of the electrons alone, at long wavelengths; in size", "refractive index: PBE+D3, of the electrons alone, at long wavelengths"], "in_general": "Perturbation theory gives the electronic permittivity and, except in most magnets, the Born charges. Where it can't take the ground state's functional, another stands in. Harmonic vibrations give the ions' part. Against measurements, r²SCAN's electronic permittivity was typically 5% off (HSE06's 2%), at worst 31% high or 66% low, and the top frequency 3%. Across 120 crystals, r²SCAN's static permittivity was typically 4% off below 20, and 21% above. Our DFT code gives the electrons' response and force constants. A repeat uses VASP. Our own scripts take slopes where runs give only forces or Berry phases, impose symmetry and sum rules, find the modes, and apply Gonze and Lee's formulas."}, "notes": ["Our DFT code calculated the response to a field and the vibrations at Γ by perturbation theory in PBE+D3, for the relaxed crystal."], "structure": {"cell": {"a": 12.059, "b": 4.958, "c": 5.519, "beta": 105.88}, "sites": [["Bi", "4e", 0, 0.2439, 0.25], ["Sb", "4c", 0.25, 0.25, 0], ["O", "8f", 0.0956, 0.093, 0.9629], ["O", "8f", 0.1845, 0.4524, 0.6729]], "relaxed_in": "PBE+D3", "starting_structure": "a measured one from the Crystallography Open Database"}, "values": {"electronic_permittivity": 5.62, "static_permittivity": 22.9, "refractive_index": 2.37, "birefringence": 0.123, "lowest_optical_vibration_at_Γ_in_cm⁻¹": 55, "highest_vibration_at_Γ_without_the_longitudinal_shift_in_cm⁻¹": 724, "highest_vibration_at_Γ_with_the_longitudinal_shift_in_cm⁻¹": 724}, "notes_on_the_results": {"notes": ["Electronic permittivity ε∞, with the ions held: 5.36 along b, and from 5.55 to 5.94 in the plane of a and c, with a mean of 5.62. Well below the gap and above the vibrations, the mean gives a refractive index of 2.370, and the birefringence is 0.123.", "Born charges in e, as means over directions: Bi +4.54 (principal values +4.20, +4.41 and +5.01), Sb +5.28 (principal values +4.55, +5.57 and +5.73), O1 −2.51 (principal values −3.41, −2.80 and −1.31), O2 −2.41 (principal values −3.19, −2.25 and −1.77).", "Static permittivity, with the ions free and the cell held: 17.1 along b, and from 23.3 to 28.3 in the plane of a and c, with a mean of 22.9. Of the 17.3 that the ions add to the mean, 3.90 comes from the vibration at 150 cm⁻¹ (kinetic energy 44% O, 35% Bi and 20% Sb), 3.11 from that at 72 cm⁻¹ (44% Bi, 38% Sb and 18% O) and 2.64 from that at 238 cm⁻¹ (81% O and 19% Sb). The polar vibrations' mean frequency, weighted by what each adds and taken over inverse squares, is 134 cm⁻¹.", "Optical vibrations at Γ, without the longitudinal shift, run from 55 to 724 cm⁻¹, and number 33. The lowest one's kinetic energy is 99% Bi, and the highest one's 100% O. With the field that a long polar wave brings, the polar vibrations reach 709 cm⁻¹ at most, so the highest frequency is still the 724 of one that isn't polar."]}, "run_times": {"this_calculation": ["Our DFT code, PBE+D3 DFPT Γ-point phonons, permittivity and Born charges with their ground state (12 atoms, 100 k-points, 120-point k-mesh for the field's response in a reduced basis): 1.7 min on 16 vCPUs (AMD EPYC)."]}}